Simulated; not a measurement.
{"formula": "Rb3K3CrBr8", "space_group": "C2/m", "property": "relaxed structure and formation energy", "method": {"name": "r²SCAN+U+rVV10 (U = 1 eV on Cr)", "program": "dft", "known_error": "On oxides and halides with a U in our tests, it missed measured formation enthalpies by 0.03 eV per atom and volumes by 2% on average. Its competing phases and elements may have used any of our builds. Put on one zero, their energies agreed within 0.13 meV per atom in nine of ten, but about one magnetic run in fifty ended in another state."}, "notes": ["A learned potential took the relaxation's first steps, and DFT finished it. No distortion of lower symmetry was looked for, except any that an order of spins or orbitals brings, so the crystal may be unstable against one.", "The hull is built from a list of measured and predicted phases of these elements, in the same method. Most of those were relaxed by a learned potential and then loosely by DFT, which in a few left the potential's cell as it was.", "The energies of the metals with a U, and of O₂, F₂ and Cl₂, each have a shift that is fitted to measured formation enthalpies.", "A label such as Rb1 counts that element's sites, in the structure's order.", "The formation energy is relative to bcc Rb, bcc K, Cr's fitted energy and solid Br₂.", "Our list of phases has no other structure of this formula, so none was compared.", "In our tests on five chlorides and bromides, the gap in r²SCAN with a U was up to 1.5 eV too narrow.", "r²SCAN+U+rVV10 can choose the wrong magnetic order, or give one to a crystal that really has none.", "With a U, an order of the d orbitals can distort a crystal far more than it really does."], "caution": "Some of these results are doubtful; see the notes after them.", "structure": {"cell": {"a": 15.997, "b": 9.189, "c": 9.427, "beta": 124.42}, "sites": [["Rb", "2a", 0, 0, 0], ["Rb", "4e", 0.25, 0.25, 0], ["K", "2d", 0, 0.5, 0.5], ["K", "4f", 0.25, 0.25, 0.5], ["Cr", "2c", 0, 0, 0.5], ["Br", "4i", 0.2329, 0, 0.7242], ["Br", "4i", 0.2549, 0, 0.264], ["Br", "8j", 0.0033, 0.2011, 0.3086]], "relaxed_in": "r²SCAN+U+rVV10 (U = 1 eV on Cr)", "before_relaxation": {"source": "a calculated one from the Alexandria database", "space_group": "R-3m", "cell": {"a": 9.426, "c": 23.707}, "sites": [["Rb", "9d", 0.5, 0, 0.5], ["K", "9e", 0.5, 0, 0], ["Cr", "3a", 0, 0, 0], ["Br", "6c", 0, 0, 0.2544], ["Br", "18h", 0.1378, 0.8622, 0.0658]]}}, "values": {"formation_energy_eV_per_atom": -1.751, "energy_above_hull_meV_per_atom": 40, "band_gap_eV": 1.49, "gap_is_direct": false, "least_direct_gap_eV": 1.52, "density_g_per_cm3": 3.09, "volume_Å3_per_atom": 38.1, "magnetic_order": "ferromagnetic", "kind_of_order_is_decided_in_this_method": false, "net_moment_μB_per_formula_unit": 4.0, "dimensions_of_bonding": 3, "is_polar": false, "nearest_neighbours_Å": {"Cr–Br": 2.6, "K–Br": 3.23, "Rb–Br": 3.35}, "neighbours": {"Rb1 and Rb2": "6 Br at 3.35 to 3.43 Å", "K1 and K2": "6 Br at 3.23 to 3.31 Å [KBr₆ octahedron, angles 67 to 113°]", "Cr": "6 Br (4 at 2.60 and 2 at 3.07 Å) [CrBr₆ octahedron, uneven bonds]", "Br1": "1 Cr at 3.07 Å, 2 K at 3.24 Å and 2 Rb at 3.36 Å", "Br2": "3 K at 3.23 Å and 3 Rb (2 at 3.35 and 1 at 3.37 Å)", "Br3": "1 Cr at 2.60 Å, 2 K at 3.30 and 3.31 Å and 2 Rb at 3.42 and 3.43 Å"}, "lowest_mixture_of_other_formulas": [{"formula": "Rb2CrBr4", "space_group": "Cmce", "share_of_atoms": 0.467, "formation_energy_eV_per_atom": -1.573, "structure_is_by_analogy": true}, {"formula": "KBr", "space_group": "Fm-3m", "share_of_atoms": 0.4, "formation_energy_eV_per_atom": -1.979, "structure_is_from": "the Materials Project"}, {"formula": "RbBr", "space_group": "Pm-3m", "share_of_atoms": 0.133, "formation_energy_eV_per_atom": -1.985, "structure_is_from": "the Materials Project"}], "energy_above_that_mixture_meV_per_atom": 40}, "notes_on_the_results": {"notes": ["The crystal's relaxation began in space group R-3m with 15 atoms in the primitive cell, and didn't keep that symmetry.", "The RbBr in the mixture lies 3 meV per atom below its usual form, which is in space group Fm-3m (COD 9009737).", "The magnetic order is undecided, since the lowest states are too close to rank with confidence. The spins lie 9.2 Å or more apart and hardly couple, so they would be paramagnetic at all but the lowest temperatures.", "Occupations of the d shells' natural orbitals, out of 1 for each spin, with U = 1 eV on Cr: Cr, majority 0.99 × 3, 0.98, 0.29 and minority 0.16, 0.07, 0.04, 0.03 × 2.", "The electrons with a U may settle in several states, and this is the lowest that a search found in this cell. The orbitals with a U have less symmetry than the starting structure, and the atoms were free to follow.", "The band gap is indirect, from Γ to a point near k = (0, 0.5, 0.5). Both edges of the gap belong to the majority spin. The least direct gap within one spin lies at a point near k = (0.01, 0.47, −0.49). Here k is in the reciprocal axes of the conventional cell."]}, "run_times": {"relaxation_and_ground_state": ["The learned potential PET-OMat, first guess at the structure, which DFT may not use (15 atoms): 8 s on 4 vCPUs (Intel Xeon).", "r²SCAN+U+rVV10 single point (15 atoms, 16 k-points, spin-polarised): 1.9 min on 4 vCPUs (Intel Xeon).", "r²SCAN+U+rVV10 search for the lowest filling of the orbitals, 3 runs (15 atoms, spin-polarised, light settings): from 54 s to 5.5 min (both of those: 9 k-points) on 4 vCPUs (Intel Xeon), summing to 8.2 min.", "r²SCAN+U+rVV10 single point, 12 runs (15 atoms, spin-polarised): from 24 s (2×2×2 k-mesh, light settings) to 31 s (16 k-points) on 4 vCPUs (Intel Xeon), summing to 5.6 min.", "r²SCAN+U+rVV10 single point, 4 runs (30 atoms, spin-polarised, light settings): from 6 s (9 k-points) to 19 s (8 k-points) on 16 vCPUs, summing to 42 s.", "r²SCAN+U+rVV10 relaxation, 6 runs (spin-polarised): from 20 s (15 atoms, 16 k-points, 7 steps) to 59 s (30 atoms, 32 k-points, 2 steps) on 16 vCPUs (Intel Xeon), summing to 3.2 min.", "r²SCAN+U+rVV10 single point with band energies, 3 runs (15 atoms, 4×4×4 k-mesh, spin-polarised): from 46 s (bands at 29 k-points) to 58 s (bands at 66 k-points) on 16 vCPUs (Intel Xeon), summing to 2.6 min.", "Together these used 2.8 vCPU-hours."]}}